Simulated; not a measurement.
{"formula": "Er3Co11B4", "space_group": "P6/mmm", "property": "magnetic moments under pressure", "method": {"name": "r²SCAN, from cells of slightly less and more volume with the shape and atoms relaxed, at 0 K", "program": "our DFT code", "known_error": "In our tests of r²SCAN on three strongly magnetic metals, the net moment's fall with pressure was within 12% of the measured one in two of them, but three times too small in YFe₂, and in 29 crystals whose d ln m/d ln V was 1 or more, another meta-GGA found no magnetic order in half, and typically differed by a factor of two in the rest; none of those tests used our PAW files with 4f in the core."}, "notes": ["The remaining notes are on the crystal's structure and ground state.", "Er is calculated as trivalent, with its 4f electrons held in the core, so their moment and levels are left out. Its PAW file is pslibrary's, regenerated with an added f projector that was set by agreement with VASP.", "r²SCAN puts the magnetic metals Cr, Fe and Co too low in energy beside many of their compounds, so one that has been made can seem unstable, most of all where that element is among its competing phases.", "r²SCAN can give a metal moments that are too large, or that the real one lacks, and can choose the wrong order."], "caution": "Some of these results are doubtful; see the notes after them.", "values": {"log_moment_slope_with_log_volume": 1.3, "hydrostatic_bulk_modulus_GPa": 185}, "structure": {"cell": {"a": 4.995, "c": 9.657}, "sites": [["Er", "1a", 0, 0, 0], ["Er", "2e", 0, 0, 0.3444], ["Co", "2c", "1/3", "2/3", 0], ["Co", "3g", 0.5, 0, 0.5], ["Co", "6i", 0.5, 0, 0.1995], ["B", "4h", "1/3", "2/3", 0.3519]], "relaxed_in": "r²SCAN", "starting_structure": "a calculated one from the Materials Project"}, "ground_state": {"method": "r²SCAN", "program": "our DFT code", "energy_above_hull_meV_per_atom": 31, "magnetic_order_without_4f_moments": "ferromagnetic", "kind_of_order_is_decided_in_this_method": false}, "notes_on_the_results": {"notes": ["With 2% less and more volume (steps of 0.02 in ln V), and the shape and atoms relaxed, in the same magnetic order, the pressure changes by +3.84 and −3.54 GPa, which is a bulk modulus of 185 GPa. Each 1% of volume changes a by 0.35% and c by 0.31%.", "The integral of the spin density's size, which is 0.82 μB per atom, changes by −2.73% when squeezed and by +2.46% when stretched, so d ln m/d ln V is 1.30. The net moment changes by −0.257 and +0.220 μB per formula unit.", "Its elastic constants didn't settle whether the structure is mechanically stable, and these results are for it with its symmetry kept.", "The remaining notes are on the crystal's structure and ground state.", "The magnetic order is undecided, since the lowest states are too close to rank with confidence."]}, "run_times": {"this_property": ["Our DFT code, r²SCAN relaxation in a fixed cell, 5 runs (18 atoms, 500 k-points, spin-polarised): from 53 s (3 steps) to 3.3 min (4 steps) on 16 vCPUs, summing to 11 min."]}}